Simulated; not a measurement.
{"formula": "FeCO3", "space_group": "R-3c", "property": "the electronic and static permittivities, Born charges and optical vibrations at Γ", "method": {"name": "the dielectric response, starting from the crystal as relaxed in r²SCAN+rVV10", "program": "our DFT code", "run_in": "r²SCAN+rVV10, with HSE06's ε∞", "as_run": ["Our DFT code calculated the vibrations at Γ and the Born charges in r²SCAN+rVV10, from the forces and the Berry phases with atoms moved, for the relaxed crystal, in its magnetic order and averaged over that order's domains. Perturbation theory here doesn't take that functional with spin, so the electronic permittivity is HSE06's, on the same structure. In our tests HSE06's electronic permittivity was 5% below the measured one in MnO, and 7 to 25% below PBEsol+U's in four oxides."], "by_quantity": ["birefringence: HSE06, on the structure from r²SCAN+rVV10, of the electrons alone, at long wavelengths; in size", "electronic permittivity: HSE06, on the structure from r²SCAN+rVV10", "refractive index: HSE06, on the structure from r²SCAN+rVV10, of the electrons alone, at long wavelengths"], "in_general": "Perturbation theory gives the electronic permittivity and, except in most magnets, the Born charges. Where it can't take the ground state's functional, another stands in. Harmonic vibrations give the ions' part. Against measurements, r²SCAN's electronic permittivity was typically 5% off (HSE06's 2%), at worst 31% high or 66% low, and the top frequency 3%. Across 120 crystals, r²SCAN's static permittivity was typically 4% off below 20, and 21% above. Our DFT code gives the electrons' response and force constants. A repeat uses VASP. Our own scripts take slopes where runs give only forces or Berry phases, impose symmetry and sum rules, find the modes, and apply Gonze and Lee's formulas."}, "notes": ["Our DFT code calculated the vibrations at Γ and the Born charges in r²SCAN+rVV10, from the forces and the Berry phases with atoms moved, for the relaxed crystal, in its magnetic order and averaged over that order's domains. Perturbation theory here doesn't take that functional with spin, so the electronic permittivity is HSE06's, on the same structure. In our tests HSE06's electronic permittivity was 5% below the measured one in MnO, and 7 to 25% below PBEsol+U's in four oxides."], "structure": {"cell": {"a": 4.669, "c": 15.136}, "sites": [["Fe", "6b", 0, 0, 0], ["C", "6a", 0, 0, 0.25], ["O", "18e", 0.2755, 0, 0.25]], "relaxed_in": "r²SCAN+rVV10", "starting_structure": "a measured one from the Crystallography Open Database"}, "values": {"electronic_permittivity": "3.25 (in HSE06, on the structure from r²SCAN+rVV10)", "static_permittivity": 7.8, "refractive_index": "1.802 (in HSE06, on the structure from r²SCAN+rVV10)", "birefringence": "0.228 (in HSE06, on the structure from r²SCAN+rVV10)", "lowest_optical_vibration_at_Γ_in_cm⁻¹": "184 (in r²SCAN+rVV10)", "highest_vibration_at_Γ_without_the_longitudinal_shift_in_cm⁻¹": "1395 (in r²SCAN+rVV10)", "highest_vibration_at_Γ_with_the_longitudinal_shift_in_cm⁻¹": 1574}, "notes_on_the_results": {"notes": ["Electronic permittivity ε∞, with the ions held: 3.52 in the plane of a and b and 2.71 along c, with a mean of 3.25. Well below the gap and above the vibrations, the mean gives a refractive index of 1.802, and the birefringence is 0.228, with the lower index for a field along c.", "Born charges in e, as means over directions: Fe +2.46, C +2.48 (principal values +0.35, +3.55 and +3.55), O −1.65 (principal values −2.74, −1.46 and −0.75).", "Static permittivity, with the ions free and the cell held: 8.45 in the plane of a and b and 6.37 along c, with a mean of 7.76. Of the 4.51 that the ions add to the mean, 1.35 comes from the vibration at 317 cm⁻¹ (kinetic energy 63% O and 31% Fe), 0.92 from that at 188 cm⁻¹ (59% O and 35% Fe) and 0.86 from that at 220 cm⁻¹ (68% Fe and 31% O). The lowest vibration that adds 0.1 or more is at 184 cm⁻¹ (53% Fe and 46% O), and adds 0.44. The polar vibrations' mean frequency, weighted by what each adds and taken over inverse squares, is 249 cm⁻¹.", "Optical vibrations at Γ, without the longitudinal shift, run from 184 to 1395 cm⁻¹, and number 27. The lowest one's kinetic energy is 53% Fe and 46% O, and the highest one's 74% C and 26% O. With the field that a long polar wave brings, the highest frequency in any direction is 1574 cm⁻¹.", "For comparison, the crystal was relaxed again and calculated wholly in PBEsol, with a U of 3.5 eV on Fe, without dispersion forces. Its volume there is 1.9% larger. That gives a mean electronic permittivity of 3.62 and a static one of 8.37, with the lowest vibration at 178 cm⁻¹."]}, "run_times": {"this_calculation": ["Our DFT code, r²SCAN+rVV10 finite-difference Γ-point phonons with their ground state (10 atoms, 245 k-points, spin-polarised): 31 min on 16 vCPUs (Intel Xeon).", "Our DFT code, r²SCAN+rVV10 single point with Berry-phase polarisation, with its SCF unconverged (10 atoms, 448 k-points, spin-polarised): 2.7 min on 16 vCPUs (Intel Xeon).", "Our DFT code, r²SCAN+rVV10 single point with Berry-phase polarisation, 16 runs (10 atoms, 448 k-points, spin-polarised): 1.9 to 12 min each on 16 vCPUs, summing to 93 min.", "Our DFT code, HSE06 single point (10 atoms, 100 k-points, spin-polarised): 8.8 min on 16 vCPUs (Intel Xeon).", "Our DFT code, HSE06 DFPT permittivity and Born charges with their ground state (10 atoms, 100 k-points, spin-polarised): 12 min on 16 vCPUs (AMD EPYC).", "Our DFT code, PBEsol+U single point, 4 runs (20 atoms, spin-polarised): from 8 s (36 k-points, light settings) to 34 s (48 k-points) on 4 vCPUs (AMD EPYC), summing to 71 s.", "Our DFT code, PBEsol+U single point, 2 runs (spin-polarised): 14 s (10 atoms, 400 k-points) and 36 s (20 atoms, 200 k-points) on 16 vCPUs (AMD EPYC).", "Our DFT code, PBEsol+U search for the lowest filling of the orbitals, 2 runs (20 atoms, spin-polarised, light settings): 7 s (12 k-points) and 25 s (18 k-points) on 4 vCPUs (AMD EPYC).", "Our DFT code, PBEsol+U relaxation (20 atoms, 48 k-points, spin-polarised, 9 steps): 65 s on 16 vCPUs (AMD EPYC).", "Our DFT code, PBEsol+U single point with band energies, 3 runs (10 atoms, 400 k-points, spin-polarised): from 10 s (bands at 52 k-points) to 14 s (bands at 327 k-points) on 16 vCPUs (AMD EPYC), summing to 34 s.", "Our DFT code, PBEsol+U DFPT Γ-point phonons, permittivity and Born charges with their ground state (10 atoms, 144 k-points, spin-polarised): 4.6 min on 16 vCPUs (AMD EPYC).", "Together these used 41 vCPU-hours."]}}